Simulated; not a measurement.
{"formula": "SrCl2", "space_group": "Fm-3m", "property": "lattice thermal conductivity", "of": {"temperature_K": 600}, "method": {"name": "the phonons' Boltzmann equation with three-phonon, four-phonon and isotope scattering, and wave-like tunnelling between branches, on forces from r²SCAN+rVV10", "program": "The DFT code, phono3py 4.13 and FourPhonon 1.3, with our own scripts for the force constants", "known_error": "In our tests near 300 K, some in PBEsol, crystals that were too anharmonic for this method or had imaginary modes came out at 0.3 to 4 times the measured value."}, "notes": ["Wavevectors q are in the reciprocal axes of the conventional cell.", "The remaining notes are on the crystal's structure and ground state.", "A real form can lie above another if it is made at high pressure or temperature. DFT can also misrank two forms, as r²SCAN puts rutile above anatase, and hcp Co above bcc.", "The gap of a halide in r²SCAN+rVV10 is typically 25 to 35% too narrow, by our tests."], "caution": "Some of these results are doubtful; see the notes after them.", "values": {"conductivity_W_per_m_K": null}, "structure": {"cell": {"a": 6.951}, "sites": [["Sr", "4a", 0, 0, 0], ["Cl", "8c", 0.25, 0.25, 0.25]], "relaxed_in": "r²SCAN+rVV10", "starting_structure": "a measured one from the Crystallography Open Database"}, "measured": ["The measured thermal conductivity of the lattice is 2.3 W/(m K), at 300 K (quoted by Plata et al., arXiv:1611.05481, 2016).", "Defects scatter too, so a real sample's value tends to lie below a perfect crystal's."], "ground_state": {"method": "r²SCAN+rVV10", "program": "dft", "energy_above_hull_meV_per_atom": 9, "magnetic_order": "none"}, "notes_on_the_results": {"notes": ["The conductivity isn't settled, since in displacements as large as thermal motion's at 600 K the cubic forces are 32.7% of the harmonic ones, and we trust force constants of the lattice at rest only up to 30%. The fitted force constants give no imaginary phonon.", "Its phonons' widths are on average 9.6% of their frequencies, where we trust this perturbation theory only up to 8%. The solution itself came to 1.63 W/(m K), as a mean over directions. That and the figures below may be far off, and count as no values. In our tests, crystals that were too anharmonic mostly came out at 0.4 to 0.9 times their measured conductivities, but CuI at 4 times. The force constants were fitted to the forces in 70 randomly displaced supercells, with Born charges found by perturbation theory with r²SCAN.", "The heat capacity is 1.46 MJ/(m³ K). In displacements as large as classical thermal motion's, the cubic forces are 33% of the harmonic ones. The strongest bonds set that figure, which says little of a loosely held atom. Over all the modes, most of which carry little heat, the phonons' widths are on average 9.6% of their frequencies. Four-phonon collisions make 19% of the scattering of those that carry the heat.", "Half of the heat is carried by phonons below 66 cm⁻¹, and nine tenths below 157, in a spectrum that reaches 232. Half is carried by free paths of over 3.9 nm, in modes that hold 3.6% of the heat capacity. Half is carried by phonons that are faster than 2.6 km/s, and half by those that live longer than 1.4 ps. These medians follow whichever modes still carry the heat, so more scattering can raise them.", "By frequency, in steps of 20 cm⁻¹ from zero, the shares of the heat are 12, 19, 17, 11, 9, 7, 7, 9 and 6%, with 3% above 180. By branch, counted from the lowest at each wavevector, the first 6 carry 17, 26, 32, 4, 7 and 9%, and the other 3 together 6%.", "These are the 8 modes with the largest shares of the heat on this mesh of 4,913 wavevectors, each with its number of equivalent wavevectors, its frequency, speed and lifetime, and their joint share: branch 3 at q = (2/17, 0, 0), ×6, 28 cm⁻¹, 4.8 km/s, 20 ps, 3.4%; branch 3 at q = (3/17, 1/17, 1/17), ×24, 43 cm⁻¹, 4.6 km/s, 7.0 ps, 3.3%; branch 1 at q = (1/17, 1/17, 1/17), ×8, 13 cm⁻¹, 2.6 km/s, 44 ps, 3.1%; branch 2 at q = (1/17, 1/17, 1/17), ×8, 13 cm⁻¹, 2.6 km/s, 44 ps, 3.1%; branch 3 at q = (1/17, 1/17, 1/17), ×8, 20 cm⁻¹, 4.1 km/s, 18 ps, 3.0%; branch 2 at q = (2/17, 2/17, 0), ×12, 23 cm⁻¹, 2.8 km/s, 24 ps, 2.3%; branch 3 at q = (2/17, 2/17, 0), ×12, 34 cm⁻¹, 4.2 km/s, 7.8 ps, 1.7%; branch 2 at q = (3/17, 1/17, 1/17), ×24, 21 cm⁻¹, 2.7 km/s, 9.4 ps, 1.5%. The modes nearest Γ also stand for the longer waves that the mesh misses, so their shares, and those of the lowest frequencies, depend on the mesh. The four-phonon rates are sampled at random, so the lifetime and share of a mode that is scattered mostly that way can be far off.", "It would be 23% higher without four-phonon scattering, the same with one isotope of each element, and 2% lower by relaxation times, which treat every collision as resisting the flow. Tunnelling between modes gives 13% of it, or 0.22 W/(m K), which is left out of the shares of the heat above. Our own correction for the longest sound waves, which phono3py's mesh samples poorly, gives 6% of the conductivity. In grains of 100 nm, whose walls scatter every phonon, it is 1.43 W/(m K), or 88% as much. That includes 0.22 W/(m K) of tunnelling, which was calculated again with the walls' scattering added to the modes' widths. Of the heat in those grains, tunnelling aside, half is carried below 75 cm⁻¹ and nine tenths below 160, and the lowest three branches carry 70%. Tunnelling isn't calculated again for the mean values without four-phonon scattering and with one isotope of each element, but is held at 0.22 W/(m K).", "By the fitted force constants, the lowest optical mode at Γ is 147 cm⁻¹, with 55% of its kinetic energy on Cl and 45% on Sr; and the lowest mode of the waves that double the cell, at L, is 69 cm⁻¹, moving the atoms mostly across the wavevector, with 80% of its kinetic energy on Sr and 20% on Cl. A mode can be low because its atoms are heavy, so these shares needn't show which atom is held most loosely.", "At 600 K its phonons are strongly damped. Heat then also shifts their frequencies, which is left out, and can change the value by a third or more.", "A separate calculation of its harmonic spectrum, by frozen waves, found no imaginary mode at its own wavevectors.", "The remaining notes are on the crystal's structure and ground state.", "The crystal lies 9 meV per atom above another structure of this formula, one built by analogy with a form of EuCl₂, in space group Pnma."]}, "run_times": {"this_property": ["Drawing of randomly displaced supercells: 1 s on 4 vCPUs (AMD EPYC).", "r²SCAN+rVV10 single point, 60 runs: from 7 s (18 atoms, 2×2×2 k-mesh) to 18 s (30 atoms, 6 k-points) on 4 vCPUs (AMD EPYC), summing to 12 min.", "r²SCAN+rVV10 single point, 14 runs: from 7 s to 11 s (both of those: 30 atoms, 2×2×2 k-mesh) on 16 vCPUs (AMD EPYC), summing to 1.9 min.", "r²SCAN DFPT permittivity and Born charges with their ground state (3 atoms, 5×5×5 k-mesh, further k-points of its own for the field's response): 10 s on 4 vCPUs (AMD EPYC).", "phono3py and FourPhonon, phonon Boltzmann transport with three-phonon scattering and randomly sampled four-phonon processes, after a fit of force constants to given forces (3 atoms, 4,913 three-phonon q-points): 1.8 min on 16 vCPUs (AMD EPYC).", "Together these used 1.8 vCPU-hours."]}}